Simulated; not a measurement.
{"formula": "C32H22F10N2O6", "space_group": "P-1", "property": "Bader charges", "method": {"name": "r²SCAN+rVV10, with Bader's analysis of the density", "program": "our DFT code", "known_error": "In our tests on over 100 crystals, our DFT code's and VASP's mean charges of an element differed by 0.01 e in the median, and by about 0.3 e at most, in perchlorates, where our DFT code's match a calculation with all the electrons."}, "notes": ["Sites are numbered by element in the order of the structure's list, and are given only where an element's atoms differ by 0.05 e or more.", "A Bader charge is not an oxidation state: in a salt it's usually smaller, and in an alloy it also counts how the atoms share the space.", "Our own script averages the atoms' charges, and gives any maximum of the density on a bond between two like atoms of a non-metal or metalloid to those atoms.", "The remaining notes are on the crystal's structure and ground state.", "In a crystal of molecules, the gap in r²SCAN+rVV10 was typically 35 to 45% narrower than by G₀W₀ in our tests."], "values": {"mean_charges_e": {"C": 0.42, "H": 0.15, "O": -1.23, "N": -1.34, "F": -0.67}, "charges_of_unlike_sites_e": {"C1": 1.54, "C2": 0.33, "C3": -0.03, "C4": -0.03, "C5": -0.01, "C6": -0.01, "C7": 1.73, "C8": -0.01, "C9": -0.05, "C10": 0.64, "C11": 0.08, "C12": -0.02, "C13": 0.65, "C14": 0.64, "C15": 0.66, "C16": 0.65, "H1": 0.51, "H2": 0.09, "H3": 0.02, "H4": 0.04, "H5": 0.1, "H6": 0.66, "H7": 0.04, "H8": 0.02, "H9": 0.05, "H10": 0.04, "H11": 0.05, "O1": -1.25, "O2": -1.23, "O3": -1.2}, "mean_basin_volumes_Å3": {"C": 8.6, "H": 6.0, "O": 16.8, "N": 13.4, "F": 15.3}}, "structure": {"cell": {"a": 6.754, "b": 8.223, "c": 13.273, "alpha": 91.39, "beta": 106.18, "gamma": 90.93}, "sites": [["C", "2i", 0.0173, 0.0225, 0.058], ["C", "2i", 0.1556, 0.247, 0.1858], ["C", "2i", 0.1639, 0.1621, 0.2767], ["C", "2i", 0.2057, 0.4133, 0.1925], ["C", "2i", 0.2201, 0.2439, 0.374], ["C", "2i", 0.2364, 0.1508, 0.4716], ["C", "2i", 0.2378, 0.4296, 0.8673], ["C", "2i", 0.2594, 0.4963, 0.2893], ["C", "2i", 0.2653, 0.4104, 0.3795], ["C", "2i", 0.2574, 0.5908, 0.71], ["C", "2i", 0.2859, 0.5798, 0.8182], ["C", "2i", 0.3129, 0.6747, 0.296], ["C", "2i", 0.2942, 0.7344, 0.6652], ["C", "2i", 0.3547, 0.7216, 0.8796], ["C", "2i", 0.3646, 0.8714, 0.7282], ["C", "2i", 0.3961, 0.8647, 0.8357], ["H", "2i", 0.1226, 0.2407, 0.0254], ["H", "2i", 0.1276, 0.0334, 0.272], ["H", "2i", 0.1474, 0.0365, 0.4544], ["H", "2i", 0.184, 0.2215, 0.5295], ["H", "2i", 0.1988, 0.4778, 0.1215], ["H", "2i", 0.1786, 0.207, 0.8428], ["H", "2i", 0.2481, 0.7323, 0.2212], ["H", "2i", 0.2567, 0.7367, 0.356], ["H", "2i", 0.3041, 0.4747, 0.4552], ["H", "2i", 0.3969, 0.1208, 0.5085], ["H", "2i", 0.48, 0.6947, 0.317], ["O", "2i", 0.0287, 0.0744, 0.8822], ["O", "2i", 0.207, 0.4294, 0.9535], ["O", "2i", 0.2301, 0.2968, 0.808], ["N", "2i", 0.1005, 0.1719, 0.085], ["F", "2i", 0.1888, 0.4654, 0.6436], ["F", "2i", 0.2607, 0.7415, 0.5616], ["F", "2i", 0.3851, 0.7245, 0.9829], ["F", "2i", 0.4016, 0.0092, 0.6864], ["F", "2i", 0.4688, 0.9965, 0.8954]], "relaxed_in": "r²SCAN+rVV10", "starting_structure": "a measured one from the Crystallography Open Database"}, "ground_state": {"method": "r²SCAN+rVV10", "program": "our DFT code", "energy_above_hull_meV_per_atom": 299, "magnetic_order": "none"}, "notes_on_the_results": {"notes": ["The basins leave out 3% of the cell, where the density is under 0.001 electrons per bohr³.", "The remaining notes are on the crystal's structure and ground state.", "Its volume ends 6% smaller than in the measured structure from which it began. The calculation leaves out thermal and zero-point expansion."]}, "run_times": {"this_property": ["Our DFT code, r²SCAN+rVV10 single point with Bader charges (72 atoms, 72 k-points): 72 s on 16 vCPUs (Intel Xeon)."]}}